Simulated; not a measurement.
{"material": "amorphous ZrO₂", "defect": "O vacancy", "method": "These results are calculated by density functional theory, in the hybrid HSE06 unless a key names another functional. The film is modelled by 6 periodic cells, with no surface, which were chosen from 12 for a low energy and a wide gap. First the learned potential PET-MAD-S 1.6 quenched them from the melt at about 70 K/ps, with springs to keep hot anions from pairing. r²SCAN then aged each by keeping whichever of over 100 local disturbances lowered it, and r²SCAN+rVV10 relaxed it to zero stress. Plain r²SCAN then relaxed its atoms once more. Each site is a random O atom of a cell. The film only relaxes about the defect, and isn't melted or annealed with it. The search can move the defect by a bond or more, and to another place at each charge. Our plane-wave PAW DFT code relaxed each charge at fixed volume and spin, first in r²SCAN (500 eV) from distorted starts and from the neighbouring charges' structures, and then in HSE06 (450 eV) from the best of those, at Γ. Spin–orbit coupling and zero-point motion are left out. Charged cells have Kumagai and Oba's correction, and vertical levels that of Gake et al., both in our own code, with the film's dielectric constants from perturbation theory in r²SCAN, at Γ in one to three of its cells.", "known_error": "In our tests, mostly on vacancies, H and main-group guests in oxides and nitrides, a site's thermodynamic level in HSE06 moved by 0.05 eV in VASP at the same structures (root mean square), by 0.2 in a cell four times as large, and by 0.2 with 60% more starts, which moved a mean of six sites by 0.1. Most hardly moved, and a few by 1 eV or more. Those starts moved HSE06's vertical levels by 0.4 eV, and formation energies in both HSE06 and r²SCAN by 0.2, apart from two sites in Si₃N₄. Where we compared them, HSE06's gaps of such cells lay from about 1.5 eV under measured ones (SiO₂ and AlN) to about 1 over (Nb₂O₅), so whether a level near an edge is in a real film's gap isn't settled.", "check_against_measurements": "In HSE06, eleven vertical levels in amorphous oxides were 0.9 eV from measured absorption, photoemission and detrapping energies (root mean square), which misses our bar of 0.6, though an absorption also has the attraction that these leave out. The error in a change was 1.2 eV, against 2.1 for predicting none. HSE06's thermodynamic levels in two silicate glasses failed against redox potentials in melts: under 80% of pairs were in order, and changes were worse than predicting none. A melt compensates each charge and these cells don't, and the errors follow the defect's charge, by about 1 eV for each unit.", "definitions": "A level is the Fermi level at which two relaxed charges are equal in energy, whatever barrier lies between them. A vertical level keeps the atoms of its first charge, and has no attraction between electron and hole. Each method's edges are its own highest filled and lowest empty levels of the same cell with nothing added. They can be tail states, and they and the film's own traps can lie on the miscoordinated atoms that a fast quench leaves. U is the level at which a charge gains an electron less that at which it loses one. It is given only at sites where every carrier is on or beside the defect, so its mean needn't be the difference of the mean levels. A carrier counts as spread if under about half of it lies in a sphere of 15 atoms' volume. So small a cell can't hold a shallow, hydrogen-like state. A state with no unpaired electron is spin-restricted. Each method has its own state of each charge, which is the lowest that it found, except that one with a spread carrier has to be 0.7 eV lower to count, and one with a carrier trapped elsewhere 0.5 eV. Charges that weren't tried can be lower, as the film itself can trap further carriers. A bond is any contact within 0.45 Å of the covalent radii's sum that no third atom bridges at over 80°. Formation energies have the Fermi level at the method's own valence edge, and exchange atoms with O₂ molecules. They leave out what the glass itself gained, where undoing the defect shows a gain. That as first relaxed is of the vacancy where it was made, with no search. An atom's spin or share is that in its Voronoi cell.", "charges_tried": ["+2", "+1", "0", "−1", "−2"], "site": "4 of 12", "place_angstrom": [10.38, 8.75, 3.16], "bonds_of_the_O_that_was_there_in_r2scan": "Zr at 2.06, Zr at 2.06, Zr at 2.20 Å", "the_host_cells_atoms_by_number_of_bonds_in_r2scan": {"O": {"2": 1, "3": 39, "4": 31, "5": 1}, "Zr": {"5": 1, "6": 10, "7": 18, "8": 6, "9": 1}}, "structure_before_relaxing_made_from_the_r2scan_host": {"lattice_angstrom": [[11.041, -0.107, 0.122], [-0.105, 10.782, 0.028], [0.122, 0.026, 10.953]], "positions_angstrom": {"O1": [5.51, 8.08, 8.32], "O2": [8.86, 9.59, 6.84], "O3": [7.61, 2.28, 3.08], "O4": [1.16, 2.98, 8.62], "O5": [11.15, 0.5, 3.02], "O6": [1.52, 3.02, 2.98], "O7": [6.47, 6.99, 5.69], "O8": [3.62, 4.67, 4.07], "O9": [1.68, 5.75, 6.64], "O10": [10.13, 2.62, 3.97], "O11": [0.01, 10.02, 5.31], "O12": [8.97, 2.96, 6.81], "O13": [3.44, 6.19, 1.74], "O14": [5.95, 10.81, 1.0], "O15": [10.96, 1.45, 0.61], "O16": [1.36, 7.7, 2.43], "O17": [6.65, 10.37, 7.87], "O18": [3.98, 9.47, 10.57], "O19": [6.3, 4.5, 7.44], "O20": [0.98, 7.93, 10.6], "O21": [0.72, 5.46, 1.34], "O22": [4.55, 5.43, 10.55], "O23": [4.47, 9.23, 6.11], "O24": [5.47, 8.26, 1.84], "O25": [9.02, 11.32, 9.09], "O26": [6.74, 1.75, 6.03], "O27": [7.2, 5.17, 1.77], "O28": [3.93, 6.95, 5.13], "O29": [5.68, 6.32, 3.46], "O30": [2.52, 0.99, 10.52], "O31": [7.64, -1.32, 10.39], "O32": [5.76, 2.84, 0.75], "O33": [9.82, 8.29, 8.94], "O34": [1.56, 7.88, 5.03], "O35": [2.75, 9.08, 8.3], "O36": [1.91, 10.08, 1.52], "O37": [4.08, 3.5, 6.29], "O38": [7.22, 4.72, 9.86], "O39": [0.88, 5.55, 4.19], "O40": [8.94, 8.22, 0.98], "O41": [7.56, 8.13, 3.37], "O42": [6.88, 9.59, 5.28], "O43": [6.84, 4.45, 4.73], "O44": [9.06, 0.79, 5.12], "O45": [0.67, 7.89, 7.31], "O46": [8.34, 10.53, 2.71], "O47": [5.5, -0.41, 3.36], "O48": [9.83, 6.15, 10.54], "O49": [5.21, 0.97, 9.47], "O50": [3.99, 3.34, 8.91], "O51": [4.86, 1.91, 4.15], "O52": [9.47, 3.35, 9.7], "O53": [9.57, 6.08, 2.7], "O54": [1.84, 5.56, 9.3], "O55": [7.26, 2.23, 8.6], "O56": [9.19, 7.46, 5.36], "O57": [6.47, 7.07, 10.67], "O58": [8.13, 1.59, 0.54], "O59": [2.18, 0.72, 4.27], "O60": [10.13, 5.5, 7.65], "O61": [3.83, 1.21, 1.72], "O62": [4.37, 0.84, 7.04], "O63": [9.39, 4.86, 4.84], "O64": [3.43, 8.74, 3.34], "O65": [2.5, 3.34, 0.59], "O66": [1.54, 2.87, 5.88], "O67": [10.7, 0.94, 7.19], "O68": [9.55, 3.51, 1.63], "O69": [7.68, 6.7, 8.24], "O70": [0.52, 10.59, 9.18], "O71": [4.08, 5.98, 7.49], "Zr72": [10.72, 9.62, 7.65], "Zr73": [2.8, 7.58, 6.77], "Zr74": [7.3, 9.25, 1.59], "Zr75": [3.0, 2.78, 4.47], "Zr76": [8.45, 4.33, 8.25], "Zr77": [0.15, 6.69, 9.0], "Zr78": [5.44, 2.51, 7.7], "Zr79": [7.26, 0.61, 10.04], "Zr80": [8.38, 7.53, 10.12], "Zr81": [1.66, 1.44, 1.62], "Zr82": [7.89, 3.7, 0.48], "Zr83": [10.78, 4.38, 3.03], "Zr84": [10.85, 1.71, 9.5], "Zr85": [5.32, 11.05, 5.41], "Zr86": [4.04, 9.83, 1.67], "Zr87": [5.87, 1.57, 2.38], "Zr88": [5.1, 5.24, 5.52], "Zr89": [5.41, 8.26, 4.19], "Zr90": [10.85, 6.29, 5.84], "Zr91": [1.23, 9.45, 3.61], "Zr92": [1.96, 9.71, 10.28], "Zr93": [7.88, 6.15, 3.91], "Zr94": [2.4, 4.1, 7.58], "Zr95": [9.0, 9.47, 4.52], "Zr96": [2.4, 5.25, 0.23], "Zr97": [5.48, 6.19, 1.32], "Zr98": [2.59, 6.54, 3.58], "Zr99": [8.26, 3.01, 4.91], "Zr100": [0.26, 1.38, 5.06], "Zr101": [9.49, 1.45, 2.2], "Zr102": [7.15, 8.35, 7.05], "Zr103": [4.1, 2.28, 10.67], "Zr104": [10.69, 7.28, 1.55], "Zr105": [8.44, 0.9, 7.16], "Zr106": [4.62, 9.93, 8.41], "Zr107": [5.67, 6.0, 8.92]}}, "gap_in_hse06_ev": 4.98, "gap_in_r2scan_ev": 3.82, "levels": [{"charges": "+2/+1", "above_valence_edge_in_hse06_ev": 4.14, "below_conduction_edge_in_hse06_ev": 0.84, "above_valence_edge_in_r2scan_ev": 3.2}, {"charges": "+1/0", "above_valence_edge_in_hse06_ev": 4.18, "below_conduction_edge_in_hse06_ev": 0.8, "above_valence_edge_in_r2scan_ev": 3.29}, {"charges": "0/−1", "above_valence_edge_in_hse06_ev": 4.42, "below_conduction_edge_in_hse06_ev": 0.56, "above_valence_edge_in_r2scan_ev": 3.49, "notes_on_hse06": ["Here a carrier lies mainly on the film's atoms beyond the defect's first neighbours at charge −1, in a trap that the film has anyway or that the defect made, or the defect has moved."]}, {"charges": "−1/−2", "above_valence_edge_in_hse06_ev": 4.75, "below_conduction_edge_in_hse06_ev": 0.23, "above_valence_edge_in_r2scan_ev": 4.06, "notes_on_hse06": ["Here a carrier lies mainly on the film's atoms beyond the defect's first neighbours at charge −1 and −2, in a trap that the film has anyway or that the defect made, or the defect has moved."]}], "vertical_levels": [{"from_charge": "+1", "to_charge": "+2", "above_valence_edge_in_hse06_ev": 2.77, "below_conduction_edge_in_hse06_ev": 2.21}, {"from_charge": "0", "to_charge": "+1", "above_valence_edge_in_hse06_ev": 3.2, "below_conduction_edge_in_hse06_ev": 1.78}], "u_by_charge_in_hse06_ev": {"+1": 0.04}, "neutral_formation_energy_as_first_relaxed_in_hse06_ev": 5.7, "neutral_formation_energy_as_first_relaxed_in_r2scan_ev": 5.71, "states_in_hse06": [{"charge": "+2", "unpaired_electrons": 0, "lowest_of_the_charges_tried_at_fermi_levels": "below 4.14 eV", "formation_energy_in_hse06_ev": -3.11, "formation_energy_in_r2scan_ev": -1.24, "correction_included_in_hse06_ev": 0.14, "O_atoms_that_moved_over_1.2_angstrom_and_may_have_moved_the_defect": 1, "unpaired_electrons_tried_in_either_method": [0], "starts": {"HSE06": 1, "r²SCAN": 14}, "largest_force_ev_per_angstrom": 0.013, "relaxed_positions_of_atoms_that_moved_over_0.15_angstrom": {"O16": [0.1, 8.46, 2.73], "O21": [0.83, 5.59, 1.48], "O46": [8.52, 10.4, 2.7], "O56": [9.35, 7.48, 5.14], "O64": [3.31, 8.64, 3.24], "O69": [7.61, 6.85, 8.24], "Zr91": [1.39, 9.57, 3.71], "Zr102": [6.96, 8.44, 7.07], "Zr104": [10.62, 7.17, 1.37]}}, {"charge": "+1", "unpaired_electrons": 1, "carriers": "on or beside the defect", "lowest_of_the_charges_tried_at_fermi_levels": "above 4.14 eV and below 4.18 eV", "formation_energy_in_hse06_ev": 1.03, "formation_energy_in_r2scan_ev": 1.96, "correction_included_in_hse06_ev": 0.01, "O_atoms_that_moved_over_1.2_angstrom_and_may_have_moved_the_defect": 1, "atoms_with_most_spin": [{"atom": "Zr98", "spin": 0.23, "from_where_the_vacancy_was_made_angstrom": 4.1, "bonds": "O at 2.04, O at 2.06, O at 2.08, O at 2.14, O at 2.20, O at 2.30, O at 2.78 Å"}, {"atom": "Zr104", "spin": 0.21, "from_where_the_vacancy_was_made_angstrom": 2.2, "bonds": "O at 2.00, O at 2.04, O at 2.06, O at 2.17, O at 2.18, O at 2.47 Å"}, {"atom": "Zr91", "spin": 0.19, "from_where_the_vacancy_was_made_angstrom": 2.2, "bonds": "O at 2.04, O at 2.12, O at 2.15, O at 2.22, O at 2.23, O at 2.28, O at 2.40 Å"}], "unpaired_electrons_tried_in_either_method": [1], "starts": {"HSE06": 2, "r²SCAN": 24}, "largest_force_ev_per_angstrom": 0.027, "relaxed_positions_of_atoms_that_moved_over_0.15_angstrom": {"O16": [-0.48, 8.77, 3.0], "O21": [0.88, 5.64, 1.55]}}, {"charge": "0", "unpaired_electrons": 0, "carriers": "on or beside the defect", "lowest_of_the_charges_tried_at_fermi_levels": "above 4.18 eV and below 4.42 eV", "formation_energy_in_hse06_ev": 5.21, "formation_energy_in_r2scan_ev": 5.25, "O_atoms_that_moved_over_1.2_angstrom_and_may_have_moved_the_defect": 1, "other_minima": [{"uncorrected_energy_over_this_in_hse06_ev": 0.12, "unpaired_electrons": 2, "carriers": "some trapped elsewhere in the film"}, {"uncorrected_energy_over_this_in_hse06_ev": 0.16, "unpaired_electrons": 2}, {"uncorrected_energy_over_this_in_hse06_ev": 0.49, "unpaired_electrons": 0}], "unpaired_electrons_tried_in_either_method": [0, 2], "starts": {"HSE06": 5, "r²SCAN": 37}, "largest_force_ev_per_angstrom": 0.018, "relaxed_positions_of_atoms_that_moved_over_0.15_angstrom": {"O13": [3.48, 6.38, 1.69], "O16": [-0.6, 8.83, 3.04], "O21": [0.97, 5.66, 1.65], "Zr98": [2.47, 6.57, 3.47], "Zr104": [10.79, 7.35, 1.66]}}, {"charge": "−1", "unpaired_electrons": 1, "carriers": "some trapped elsewhere in the film", "lowest_of_the_charges_tried_at_fermi_levels": "above 4.42 eV and below 4.75 eV", "formation_energy_in_hse06_ev": 9.63, "formation_energy_in_r2scan_ev": 8.74, "correction_included_in_hse06_ev": 0.14, "O_atoms_that_moved_over_1.2_angstrom_and_may_have_moved_the_defect": 1, "atoms_with_most_spin": [{"atom": "Zr106", "spin": 0.37, "from_where_the_vacancy_was_made_angstrom": 7.5, "bonds": "O at 2.07, O at 2.11, O at 2.17, O at 2.25, O at 2.25, O at 2.35, O at 2.42 Å"}, {"atom": "Zr92", "spin": 0.29, "from_where_the_vacancy_was_made_angstrom": 4.7, "bonds": "O at 2.03, O at 2.04, O at 2.15, O at 2.16, O at 2.23, O at 2.29 Å"}], "other_minima": [{"uncorrected_energy_over_this_in_hse06_ev": 0.14, "unpaired_electrons": 1}], "unpaired_electrons_tried_in_either_method": [1], "starts": {"HSE06": 5, "r²SCAN": 38}, "largest_force_ev_per_angstrom": 0.019, "relaxed_positions_of_atoms_that_moved_over_0.15_angstrom": {"O13": [3.5, 6.39, 1.7], "O16": [-0.59, 8.84, 3.01], "O21": [0.98, 5.66, 1.65], "O35": [2.73, 8.87, 8.28], "Zr98": [2.47, 6.57, 3.46], "Zr102": [7.01, 8.44, 7.07], "Zr104": [10.81, 7.35, 1.63]}}, {"charge": "−2", "unpaired_electrons": 0, "carriers": "some trapped elsewhere in the film", "lowest_of_the_charges_tried_at_fermi_levels": "above 4.75 eV", "formation_energy_in_hse06_ev": 14.38, "formation_energy_in_r2scan_ev": 12.81, "correction_included_in_hse06_ev": 0.42, "O_atoms_that_moved_over_1.2_angstrom_and_may_have_moved_the_defect": 1, "trapped_pairs": [{"what": "a pair of electrons", "mainly_on": [{"atom": "Zr106", "share": 0.31, "from_where_the_vacancy_was_made_angstrom": 7.5, "bonds": "O at 2.10, O at 2.13, O at 2.16, O at 2.33, O at 2.34, O at 2.35, O at 2.49 Å"}, {"atom": "Zr92", "share": 0.28, "from_where_the_vacancy_was_made_angstrom": 4.8, "bonds": "O at 2.05, O at 2.06, O at 2.17, O at 2.21, O at 2.33, O at 2.36 Å"}]}], "other_minima": [{"uncorrected_energy_over_this_in_hse06_ev": 0.33, "unpaired_electrons": 0}], "unpaired_electrons_tried_in_either_method": [0], "starts": {"HSE06": 2, "r²SCAN": 46}, "largest_force_ev_per_angstrom": 0.033, "relaxed_positions_of_atoms_that_moved_over_0.15_angstrom": {"O13": [3.51, 6.4, 1.7], "O16": [-0.59, 8.83, 3.0], "O17": [6.68, 10.44, 8.0], "O20": [1.21, 7.68, 10.67], "O21": [0.99, 5.65, 1.68], "O22": [4.56, 5.58, 10.5], "O30": [2.4, 1.1, 10.61], "O33": [10.0, 8.33, 9.08], "O35": [2.68, 8.8, 8.26], "O45": [0.57, 7.84, 7.19], "O49": [5.21, 1.13, 9.47], "O64": [3.33, 8.65, 3.27], "O65": [2.55, 3.57, 0.55], "O69": [7.66, 6.91, 8.25], "Zr92": [2.1, 9.77, 10.16], "Zr96": [2.44, 5.48, 0.19], "Zr98": [2.46, 6.55, 3.45], "Zr102": [6.95, 8.48, 7.08], "Zr104": [10.83, 7.34, 1.63], "Zr106": [4.42, 9.97, 8.39]}}]}